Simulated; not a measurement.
{"formula": "Rb2AgCdF6", "space_group": "I4/mmm", "property": "effective masses", "method": {"name": "r²SCAN without spin–orbit coupling or phonons, as the bare bands' conductivity masses, averaged over each edge's carriers at 300 K", "program": "The DFT code and BoltzTraP2 26.3.1"}, "notes": ["A carrier's mass is the harmonic mean over directions.", "The distance to the next band is the least at one k-point, among the states within 0.1 eV of the edge.", "The masses are averaged over magnetic domains.", "The moments are held in their order, which a real crystal may have lost at 300 K. Another order, even of nearly the same energy, can halve or double a heavy mass.", "Values are capped at 50 mₑ. A heavier mass is only rough, and the interpolation's noise can make it far too light.", "The remaining notes are on the crystal's structure and ground state.", "r²SCAN can choose the wrong magnetic order, or give one to a crystal that really has none."], "caution": "Some of these results are doubtful; see the notes after them.", "structure": {"cell": {"a": 6.117, "c": 9.185}, "sites": [["Rb", "4d", 0, 0.5, 0.25], ["Ag", "2a", 0, 0, 0], ["Cd", "2b", 0, 0, 0.5], ["F", "4e", 0, 0, 0.2659], ["F", "8h", 0.2432, 0.2432, 0]], "relaxed_in": "r²SCAN", "starting_structure": "a calculated one from the Alexandria database"}, "values": {"electron_mass_mₑ": 3.0, "electron_masses_by_direction_mₑ": {"in the ab plane": 2.0, "along c": "over 50"}, "electron_density_of_states_mass_mₑ": 6.5, "effective_density_of_conduction_states_at_300_K_per_cm3": 4.2e+20, "distance_to_the_next_conduction_band_of_its_spin_eV": 3.52, "hole_mass_mₑ": 1.2, "hole_masses_by_direction_mₑ": {"in the ab plane": 1.8, "along c": 0.75}, "hole_density_of_states_mass_mₑ": 1.4, "effective_density_of_valence_states_at_300_K_per_cm3": 4.1e+19, "distance_to_the_next_valence_band_of_its_spin_eV": 0.09}, "ground_state": {"method": "r²SCAN", "program": "dft", "energy_above_hull_meV_per_atom": 26, "magnetic_order": "antiferromagnetic"}, "notes_on_the_results": {"notes": ["Electrons: 2.02 mₑ in the ab plane and 160 along c, with a harmonic mean of 3.01. Their density-of-states mass, with all bands and valleys, is 6.51 mₑ. At the edge's own wavevector, the next band of its spin lies 4.83 eV higher. Among the states within 0.1 eV of the edge, that vertical distance falls to about 3.52 eV.", "The gap of these bands, 0.60 eV, is well under HSE06's, 2.27, so their edges may be other states than the real ones, or have other shapes.", "The magnetic cell is twice as large as the crystal's primitive cell. That folds the bands, so the next band can be the same one, brought from another wavevector.", "The remaining notes are on the crystal's structure and ground state.", "Without a U, the gap in r²SCAN of a compound with moments on an open d shell can be several times too narrow."], "on_the_method": {"known_error": "We have no test on magnets or on bands as narrow as its electrons', whose masses depend strongly on the functional, and whose real carriers often hop as small polarons."}}, "run_times": {"this_property": ["r²SCAN single point with band energies, 6 runs (20 atoms, 108 k-points, spin-polarised): from 10 s (bands at 1 k-point) to 60 s (bands at 320 k-points) on 16 vCPUs, summing to 4.1 min.", "BoltzTraP2, band interpolation and Boltzmann transport (20 atoms, 6 bands, 465 irreducible k-points): 4 s on 4 vCPUs (Intel Xeon).", "Together these used 66 vCPU-minutes."]}}